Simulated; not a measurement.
{"formula": "NaLiCdBr4", "space_group": "Imma", "property": "refractive index and optical absorption", "method": {"name": "r²SCAN+rVV10 by independent particles, moved to HSE06's gap, without excitons, local fields, phonons or spin–orbit coupling", "program": "dft", "known_error": "In our tests on 54 crystals with direct gaps over 1.2 eV, it missed the refractive index measured below the gap by 3% on average, while Abbe numbers were about a quarter too high, and absorption near the edge was often only half the measured."}, "notes": ["The onsets rest on HSE06's gap, which is too narrow in such halides, and leave out excitons, which lower a real edge and so take back part of that error. In our tests on five, that gap lay from 1.5 eV under the measured edge of absorption to 0.3 above it.", "The remaining notes are on the crystal's structure and ground state.", "The gap of a halide in r²SCAN+rVV10 is typically 25 to 35% too narrow, by our tests."], "caution": "Some of these results are doubtful; see the notes after them.", "values": {"refractive_index_at_long_wavelengths": 1.82, "electronic_permittivity": 3.31, "refractive_index_at_589_nm": 1.86, "refractive_index_at_589_nm_by_polarisation": {"along a": 1.84, "along b": 1.86, "along c": 1.87}, "birefringence_at_long_wavelengths": 0.024, "birefringence_at_589_nm": 0.027, "abbe_number": 29, "onset_of_direct_absorption_at_1_per_μm_eV": 4.31, "onset_above_band_gap_eV": 0.2, "onset_of_direct_absorption_at_10_per_μm_eV": 5.29, "direct_absorption_at_589_nm_per_μm": 0, "efficiency_of_an_ideal_solar_cell_0.5_μm_thick_by_direct_absorption_percent": 0.0}, "structure": {"cell": {"a": 8.073, "b": 8.211, "c": 11.433}, "sites": [["Na", "4c", 0.25, 0.25, 0.25], ["Li", "4e", 0, 0.25, 0.6402], ["Cd", "4a", 0, 0, 0], ["Br", "8h", 0, 0.0029, 0.2382], ["Br", "8i", 0.2413, 0.25, 0.9965]], "relaxed_in": "r²SCAN+rVV10", "starting_structure": "a calculated one from the Alexandria database"}, "ground_state": {"method": "r²SCAN+rVV10", "program": "dft", "energy_above_hull_meV_per_atom": 22, "magnetic_order": "none"}, "notes_on_the_results": {"notes": ["Every transition is moved up by 0.64 eV, which makes the least direct gap 4.11 eV, as in HSE06. That is also its band gap.", "The transition across r²SCAN+rVV10's least direct gap, at Γ, is forbidden or nearly so: its Kane energy 2|p|²/m is under 0.01 eV. The first transition at that point whose mean Kane energy is 1 eV or more lies 0.04 eV higher.", "Some polarisation reaches 1 per μm at 4.18 eV, and at 4.37 eV all of them do, a spread of 0.20 eV. By axis, it is first reached at 4.18 eV along a, 4.37 eV along b and 4.36 eV along c.", "Up to 11 eV, the mean ε₂, smoothed by 0.1 eV, has peaks of 2.1 at 6.3 eV, 4.5 at 7.6 eV, 4.3 at 9.1 eV and 4.7 at 10.1 eV.", "Spin–orbit coupling, which is left out, narrows the band gap by 0.10 eV, and may move the onsets by as much."]}, "run_times": {"this_property": ["HSE06 single point with band energies (14 atoms, 16 k-points, bands at 4 k-points): 26 s on 16 vCPUs (Intel Xeon).", "r²SCAN+rVV10 single point with independent-particle optics (14 atoms, 48 k-points, 128 bands, k·p interpolation between the k-points): 2.2 min on 4 vCPUs (Intel Xeon).", "r²SCAN+rVV10 single point with independent-particle optics (14 atoms, 48 k-points, 1 k-point for the optics, 30 empty bands): 53 s on 4 vCPUs (Intel Xeon).", "Together these used 19 vCPU-minutes."]}}